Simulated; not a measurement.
{"formula": "GdRu2", "space_group": "P6_3/mmc", "property": "relaxed structure and ground state", "method": {"name": "LDA", "program": "dft", "in_general": "The crystal is relaxed with density functional theory in a plane-wave PAW code, using LDA, the local density approximation, with spin. DFT starts from a learned potential's guess (PET-MAD or PET-OMat) where that lies near the starting structure, and from the starting structure too where the guess goes far. A few collinear magnetic orders are tried wherever a moment survives, and the relaxation keeps the starting symmetry unless such an order lowers it. All this is at 0 K, for perfectly ordered crystals, without zero-point energy, spin–orbit coupling, a Hubbard U or long-range dispersion forces.", "caveats": ["Its PAW files were made for PBE, and in tests two programs' LDA formation energies typically differed by 0.01 eV per atom, and by 0.02 in oxides."]}, "structure": {"cell": {"a": 5.167, "c": 8.781}, "sites": [["Gd", "4f", "1/3", "2/3", 0.067], ["Ru", "2a", 0, 0, 0], ["Ru", "6h", 0.8301, 0.6602, 0.25]], "relaxed_in": "LDA", "starting_structure": "a calculated one from the Open Quantum Materials Database", "before_relaxation": {"space_group": "P6_3/mmc", "cell": {"a": 5.271, "c": 8.945}, "sites": [["Gd", "4f", "1/3", "2/3", 0.0667], ["Ru", "2a", 0, 0, 0], ["Ru", "6h", 0.8298, 0.6596, 0.25]]}}, "values": {"volume_Å3_per_atom": 16.92, "density_g_per_cm3": 11.76, "formation_energy_eV_per_atom": -0.242, "band_gap_eV": 0.0, "magnetic_order": "ferromagnetic", "net_spin_moment_μB_per_formula_unit": 6.87, "largest_atomic_spin_moment_μB": 6.95}, "notes_on_the_results": {"notes": ["Relaxed GdRu₂: space group P6_3/mmc, 12 atoms in the primitive cell, 16.92 Å³ per atom, 11.76 g/cm³", "Neighbours: Gd has 12 Ru (9 at 3.04 and 3 at 3.14 Å) and 4 Gd at 3.21 Å. Ru1 has 6 Ru at 2.67 Å and 6 Gd at 3.04 Å [icosahedron]. Ru2 has 6 Ru (2 at 2.53, 2 at 2.63 and 2 at 2.67 Å) and 6 Gd (4 at 3.04 and 2 at 3.14 Å) [icosahedron].", "Formation energy: −0.242 eV per atom, from hcp Gd (space group P6_3/mmc, antiferromagnetic in LDA, unlike the real metal) and hcp Ru (space group P6_3/mmc).", "Magnetism: ferromagnetic, with a net moment of 6.87 μB per formula unit (μ₀M = 1.576 T). The moments within atomic spheres, whose radii are about 0.4 of each atom's shortest bond and so grow with it, are Gd 6.95, Ru1 −0.08, Ru2 −0.10 μB.", "This is the lowest state found from nine collinear starts. On the structure relaxed from parallel spins, rougher runs with fewer k-points give the states these energies in meV per Gd, by the share of Gd–Gd pairs that are opposed: parallel, 0; 3/4 at 3.21 Å, none at 5.17 Å and none at 5.57 Å, +4.4; half at 3.21 Å, none at 5.17 Å and half at 5.57 Å, +6.6; half at 3.21 Å, 2/3 at 5.17 Å and all at 5.57 Å, +7.3; all at 3.21 Å, none at 5.17 Å and all at 5.57 Å, +12.5. With the full k-points, and relaxed only where that promised a gain, the best other state lies 4.9 meV per Gd higher. The list leaves out further states, from +7.3 up.", "Band gap (LDA): none, so it is a metal. The density of states at the Fermi level, averaged over about 0.1 eV, is 1.04 per eV per atom. Its spin polarisation is 8%, in favour of the majority spin."]}, "run_times": {"this_calculation": ["LDA single point, 9 runs (12 atoms, spin-polarised): from 8 s (75 k-points) to 2.5 min (600 k-points) on 4 vCPUs, summing to 5.0 min.", "LDA single point, 4 runs (24 atoms, 96 k-points, spin-polarised, light settings): 16 to 67 s each on 16 vCPUs, summing to 2.4 min.", "LDA relaxation (12 atoms, 245 k-points, spin-polarised, 5 steps): 11 s on 16 vCPUs (Intel Xeon).", "LDA single point with band energies (12 atoms, 600 k-points, bands at 125 k-points, spin-polarised): 39 s on 16 vCPUs (Intel Xeon).", "Together these used 72 vCPU-minutes."]}}